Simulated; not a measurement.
{"formula": "Ti4AlC2Se", "space_group": "P-6m2", "property": "plasma frequency and Fermi velocity", "method": {"name": "r²SCAN", "program": "The DFT code and BoltzTraP2 26.3.1", "known_error": "In our tests on 28 metals, its plasma frequencies missed the measured ones by 13% in the median and were mostly too high, most of all in the magnets Fe and FeSn, at 1.7 and 2.6 times the measured."}, "notes": ["BoltzTraP2 interpolated the bands from 192 irreducible k-points. The sums over the Fermi surface are at 300 K, without spin–orbit coupling. The plasma frequency is Drude's, unscreened. All electrons are taken to have one mean free path λ, which isn't calculated. Correlations that make electrons heavier are left out."], "values": {"plasma_frequency_eV": 2.79, "rms_fermi_velocity_1e5_m_per_s": 4.18, "resistivity_times_mean_free_path_1e-16_ohm_m2": 27.0, "lowest_plasma_frequency_eV": 1.77, "highest_plasma_frequency_eV": 3.17, "resistivity_times_mean_free_path_along_best_axis_1e-16_ohm_m2": 21.0, "resistivity_times_mean_free_path_along_worst_axis_1e-16_ohm_m2": 63.1}, "structure": {"cell": {"a": 3.161, "c": 12.654}, "sites": [["Ti", "2g", 0, 0, 0.3543], ["Ti", "2h", "1/3", "2/3", 0.1775], ["Al", "1a", 0, 0, 0], ["C", "2i", "2/3", "1/3", 0.2651], ["Se", "1d", "1/3", "2/3", 0.5]], "relaxed_in": "r²SCAN", "starting_structure": "a calculated one from the Open Quantum Materials Database"}, "ground_state": {"method": "r²SCAN", "program": "dft", "energy_above_hull_meV_per_atom": 26, "magnetic_order": "none"}, "notes_on_the_results": {"notes": ["The plasma frequency is 3.17 eV in the ab plane and 1.77 along c, with a root mean square of 2.79. On their own k-mesh, these sums have 0.23 states per eV and atom at the Fermi level.", "The resistivity times λ is 21.0 × 10⁻¹⁶ Ω m² in the ab plane and 63.1 along c, with a harmonic mean of 27.0."]}, "run_times": {"this_property": ["r²SCAN single point with band energies, 2 runs (8 atoms, 588 k-points): 18 s (bands at 81 k-points) and 25 s (bands at 192 k-points) on 4 vCPUs (AMD EPYC).", "r²SCAN single point with band energies (8 atoms, 588 k-points, bands at 320 k-points): 10 s on 16 vCPUs (AMD EPYC).", "BoltzTraP2, band interpolation and Boltzmann transport, 2 runs (8 atoms): 4 s (4 bands, 81 irreducible k-points) and 4 s (5 bands, 192 irreducible k-points) on 4 vCPUs (Intel Xeon).", "Together these used 6.1 vCPU-minutes."]}}